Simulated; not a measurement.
{"material": "Fd-3m TiW(110) [bcc (110)] on Im-3m Ra(110)", "family": "joints between two conductors", "design": {"substrate": "Ra", "film": "TiW", "fit": 1}, "method": "One abrupt interface between two stoichiometric slabs in vacuum, at 0 K, with the film strained to the substrate. Indices are on the axes of each space group's standard setting. Each crystal was relaxed beforehand in r²SCAN+rVV10 in VASP. The learned potential PET-MAD ranked its faces and endings, and with D3 chose the arrangement, and but for magnetic metals and some other magnets set the film's thinning and inner displacements and each slab's far face, which DFT holds as they are. r²SCAN+rVV10 in our DFT code (PAW, 480 eV, dipole correction) relaxed up to 6 Å on each side of the interface, and the same atoms of each slab alone, for up to three pairs of endings. The values are those of the pair with the highest work of separation less the cost of its two cuts, which is the potential's less what the bare slabs gain in DFT.", "check_against_measurements": {"summary": "The works were compared with published values for 30 pairs. The 6 pairs of solid elements, whose values rest on estimated surface energies, were 0.27 J/m² off (root mean square), but the 24 of a metal on a carbide, nitride or boride, mostly measured as liquid drops and then raised by 28% (the median by which the solid metals' calculated surface energies exceed their liquids' measured surface tensions), were 1.3 J/m² too high on average, and their differences hardly beat predicting none (1.15 against 1.26 J/m²). The work functions of 41 faces, nearly all of elements, were 0.31 eV off, and 0.11 eV too low on average. Works between other compounds, and the distance, are unchecked. About a fifth of the library was added after this comparison: most of its magnets, ordered alloys and semimetals, every crystal of over 24 atoms, and those with Pr, Nd or a noble gas.", "properties": {"work of separation": {"bar": "missed, with an error in a change of 1.18 J/m², against a bar of 0.45 and 1.44 for predicting no change", "least_change_taken_as_resolved": "1.45 J/m²"}, "contact potential": {"bar": "missed, with an error in a change of 0.41 eV, against a bar of 0.30 and 0.82 for predicting no change", "least_change_taken_as_resolved": "0.45 eV"}}}, "warnings": ["TiW is a small ordered cell, which stands for a crystal whose mixed atoms are usually disordered.", "Nothing tests how far the two crystals would react in time, or whether this interface could be grown. Other faces, endings or oxygen contents can give very different values."], "substrate": {"formula": "Ra", "space_group": "Im-3m", "lattice_lengths_A": [5.197, 5.197, 5.197], "face": "(110)", "cells_in_the_ending": 1, "outer_planes_before_relaxing": "Ra, Ra at 3.7 Å", "bare_work_function_eV": 2.35}, "film": {"formula": "TiW", "space_group": "Fd-3m", "lattice_lengths_A": [6.341, 6.341, 6.341], "face": "(110)", "cells_in_the_ending": 1, "outer_planes_before_relaxing": "Ti₂W₂, Ti₂W₂ at 2.2 Å", "on_the_relaxed_bare_face": "each element's outermost atom lies at a depth of 0.0 Å for Ti and 0.2 Å for W", "note": "The lattice lengths are the unstrained crystal's, and the bare levels the strained film's.", "bare_work_function_eV": 4.65}, "fit": "2 cells of TiW(110) on 3 of Ra(110), with [1-10] along [1-1-1], in 57.3 Å² and 60 atoms; the film is strained by +0.4% and +0.4% in the plane and −0.4% along its normal", "values": {"work_of_separation_J_per_m2": 1.6, "shortest_distance_across_A": 3.21, "contact_potential_eV": 2.3}, "standard_errors": {}, "definitions": {"work_of_separation_J_per_m2": "The energy to part the interface into two relaxed slabs, with the film still strained.", "shortest_distance_across_A": "The shortest distance between an atom of the substrate and one of the film.", "contact_potential_eV": "The film's work function less the substrate's, on the bare faces that join."}, "search": ["the learned potential PET-MAD, with D3's dispersion, relaxed 32 placings, and has a work of separation of 1.64 J/m² for this one", "TiW ends, before relaxing and in one cell of its face, in Ti₂W₂, Ti₂W₂ at 2.2 Å", "TiW's indices are on its ordered cell's axes, and its (110) is the (110) face of its parent bcc"], "other_endings": [], "bonding": "shortest distance across 3.21 Å (W–Ra, the film's atom first); contacts within 1.17 times their covalent radii and 0.7 Å of both atoms' shortest: W–Ra 7.0 per nm² at 3.21–3.86 Å, Ti–Ra 7.0 per nm² at 3.28–3.88 Å", "structure": {"cell_A": [[4.501, 0.0, 0.0], [0.0, 12.73, 0.0], [0.0, 0.0, 40.32]], "symbols": "Ra Ra Ra Ra Ra Ra Ra Ra Ra Ra Ra Ra Ti Ti W W Ti Ti W W Ti Ti W W Ti Ti W W Ti Ti W W Ti Ti W W Ti Ti W W Ti Ti W W Ti Ti W W Ti Ti W W Ti Ti W W Ti Ti W W", "substrate_atoms": 12, "positions_from_the_learned_potential_A": [[1.56, 2.12, 7.41], [0.0, -0.0, 11.32], [1.51, 2.13, 15.0], [0.56, 0.13, 18.74], [0.06, 6.36, 7.41], [3.0, 4.24, 11.32], [4.48, 6.35, 15.01], [3.17, 4.1, 18.72], [3.06, 10.6, 7.41], [1.5, 8.49, 11.32], [3.01, 10.59, 15.08], [1.0, 8.34, 18.77], [0.91, 0.77, 32.91], [3.16, 2.41, 32.9], [3.17, 5.56, 32.73], [0.91, 3.98, 32.73], [3.16, 3.98, 30.63], [0.91, 5.57, 30.63], [0.91, 2.38, 30.67], [3.16, 0.8, 30.67], [0.91, 0.8, 28.42], [3.16, 2.39, 28.42], [3.16, 5.57, 28.42], [0.91, 3.98, 28.42], [3.16, 3.97, 26.19], [0.91, 5.56, 26.19], [0.91, 2.38, 26.2], [3.16, 0.79, 26.19], [0.9, 0.79, 23.96], [3.15, 2.37, 23.98], [3.16, 5.57, 23.96], [0.91, 3.98, 23.94], [3.16, 3.94, 21.85], [0.91, 5.6, 21.69], [0.9, 2.36, 21.79], [3.14, 0.84, 21.79], [0.91, 7.14, 32.91], [3.16, 8.77, 32.9], [3.17, 11.92, 32.73], [0.91, 10.35, 32.73], [3.16, 10.34, 30.63], [0.91, 11.93, 30.63], [0.91, 8.74, 30.67], [3.16, 7.17, 30.67], [0.91, 7.16, 28.42], [3.16, 8.75, 28.42], [3.16, 11.93, 28.42], [0.91, 10.34, 28.42], [3.16, 10.35, 26.18], [0.91, 11.94, 26.18], [0.91, 8.76, 26.21], [3.16, 7.16, 26.2], [0.91, 7.13, 24.0], [3.16, 8.76, 23.97], [3.16, 11.92, 23.92], [0.91, 10.35, 23.96], [3.16, 10.31, 21.63], [0.92, 11.93, 21.79], [0.92, 8.7, 21.93], [3.16, 7.16, 21.81]], "relaxed_positions_A": [[1.56, 2.12, 7.41], [0.0, 0.0, 11.32], [1.49, 2.15, 14.92], [-0.21, 0.32, 18.75], [0.06, 6.36, 7.41], [3.0, 4.24, 11.32], [4.5, 6.38, 14.93], [2.76, 4.38, 18.67], [3.06, 10.6, 7.41], [1.5, 8.49, 11.32], [2.98, 10.64, 14.97], [1.32, 8.6, 18.78], [0.93, 0.73, 32.94], [3.18, 2.36, 32.94], [3.19, 5.51, 32.76], [0.93, 3.94, 32.76], [3.18, 3.93, 30.67], [0.93, 5.52, 30.67], [0.93, 2.33, 30.71], [3.18, 0.76, 30.71], [0.93, 0.75, 28.45], [3.18, 2.34, 28.45], [3.18, 5.52, 28.45], [0.93, 3.93, 28.45], [3.18, 3.94, 26.22], [0.93, 5.5, 26.22], [0.93, 2.34, 26.24], [3.19, 0.74, 26.25], [0.94, 0.75, 24.01], [3.19, 2.33, 24.05], [3.18, 5.53, 23.98], [0.93, 3.93, 23.97], [3.21, 3.85, 21.88], [0.92, 5.6, 21.75], [0.93, 2.3, 21.83], [3.18, 0.81, 21.92], [0.93, 7.09, 32.94], [3.18, 8.72, 32.94], [3.19, 11.88, 32.76], [0.93, 10.3, 32.76], [3.18, 10.29, 30.67], [0.93, 11.89, 30.67], [0.93, 8.7, 30.71], [3.18, 7.12, 30.71], [0.93, 7.11, 28.45], [3.18, 8.7, 28.45], [3.18, 11.89, 28.45], [0.93, 10.3, 28.45], [3.19, 10.29, 26.23], [0.93, 11.89, 26.23], [0.94, 8.71, 26.25], [3.18, 7.11, 26.24], [0.93, 7.1, 24.04], [3.18, 8.72, 24.0], [3.19, 11.88, 24.0], [0.94, 10.3, 24.01], [3.21, 10.27, 21.74], [0.96, 11.92, 21.8], [0.93, 8.64, 21.97], [3.17, 7.15, 21.85]], "largest_force_eV_per_A": 0.033}, "run_times": ["structure search with the learned potential PET-MAD and D3 (60 atoms): 63 s on 16 vCPUs (AMD EPYC).", "r²SCAN+rVV10 relaxation of a slab in our DFT code, 3 runs (12 to 60 atoms): 79 to 4,496 s each on 16 vCPUs (Intel Xeon).", "r²SCAN+rVV10 single point of a slab in our DFT code, 2 runs (12 to 60 atoms): 134 to 3,707 s each on 16 vCPUs (Intel Xeon).", "r²SCAN+rVV10 relaxation of a slab in our DFT code (48 atoms): 70 s on 16 vCPUs (Intel Xeon).", "r²SCAN+rVV10 single point of a slab in our DFT code (48 atoms): 163 s on 16 vCPUs (Intel Xeon)."]}